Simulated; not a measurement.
{"formula": "Cr2O2ClF", "space_group": "Pmm2", "property": "band gap", "method": {"name": "HSE06, without phonons or spin–orbit coupling", "program": "dft", "known_error": "In our tests on 44 magnetic insulators of 3d metals, HSE06 missed the measured gap, mostly an edge of absorption, by 0.7 eV on average, and was usually too wide."}, "notes": ["The least direct gap is taken within one spin.", "HSE06's band edges were sought on its k-mesh, at points where the ground state's bands lie at or near their edges, and where its own levels pointed to a narrower gap. So a place that symmetry doesn't fix is usually taken from those bands, and is only rough.", "Excitations within a partly filled d shell can absorb light far below this gap.", "Coordinates of k are in the reciprocal axes of the conventional cell.", "The remaining notes are on the crystal's structure and ground state.", "r²SCAN+U+rVV10 can choose the wrong magnetic order, or give one to a crystal that really has none."], "caution": "The crystal's structure or ground state is in some doubt; see the notes after the results.", "structure": {"cell": {"a": 3.083, "b": 3.871, "c": 6.683}, "sites": [["Cr", "1a", 0, 0, 0], ["Cr", "1d", 0.5, 0.5, 0.2543], ["O", "1b", 0, 0.5, 0.0606], ["O", "1c", 0.5, 0, 0.193], ["Cl", "1b", 0, 0.5, 0.5111], ["F", "1c", 0.5, 0, 0.8197]], "relaxed_in": "r²SCAN+U+rVV10 (U = 1 eV on Cr)", "starting_structure": "a calculated one from the Open Quantum Materials Database"}, "values": {"band_gap_eV": 3.67, "gap_type": "indirect", "valence_top_at": "zone-boundary point k = (0, 0, 0.5)", "conduction_bottom_at": "near k = (0.31, 0, 0.47)", "least_direct_gap_eV": 3.72, "least_direct_gap_at": "zone-boundary point k = (0, 0, 0.5)", "sizes_of_the_largest_moments_within_atomic_spheres_μB": {"Cr": 2.48}}, "ground_state": {"method": "r²SCAN+U+rVV10", "program": "dft", "energy_above_hull_meV_per_atom": 51, "band_gap_eV": 2.2, "magnetic_order": "ferromagnetic", "kind_of_order_is_decided_in_this_method": false}, "notes_on_the_results": {"notes": ["Both edges belong to the majority spin.", "The remaining notes are on the crystal's structure and ground state.", "The magnetic order is undecided, since the lowest states are too close to rank with confidence."]}, "run_times": {"this_property": ["HSE06 single point with band energies (6 atoms, 108 k-points, bands at 7 k-points, spin-polarised): 30 s on 16 vCPUs (Intel Xeon)."]}}